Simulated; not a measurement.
{"formula": "Ho2Cu(SO4)2(TeO3)2", "space_group": "P-1", "property": "altermagnetism and spin splitting", "method": {"name": "r²SCAN+U (U = 3 eV on Cu)", "program": "our DFT code", "known_error": "Its classing of a given order agreed with a second analysis for all 137 antiferromagnets in our tests, so it is as sure as the calculated order and structure."}, "notes": ["The class leaves out the moments of the 4f electrons that are held in the core, and so holds only while those have no order of their own.", "The values leave out spin–orbit coupling.", "The remaining notes are on the crystal's structure and ground state.", "Ho is calculated as trivalent, with its 4f electrons held in the core, so their moment and levels are left out. Its PAW file is pslibrary's, regenerated with an added f projector that was set by agreement with VASP.", "VASP's runs for spin–orbit coupling didn't start from the ground state's filling of the orbitals, and with a U they may have ended in others.", "In our tests on ten oxides and oxychlorides of divalent Cu, the gap in r²SCAN with a U missed measured ones by 0.4 eV on average, and was from 1.0 too narrow to 0.4 too wide.", "The ground state's values with spin–orbit coupling are our DFT code's without it, plus the changes that VASP finds in r²SCAN+U, since our DFT code can't add it with our PAW files that hold 4f electrons in the core.", "r²SCAN+U can choose the wrong magnetic order, or give one to a crystal that really has none."], "values": {"is_altermagnet_without_4f_moments": false, "largest_spin_moment_within_a_sphere_without_4f_moments_μB": 0.72}, "structure": {"cell": {"a": 5.155, "b": 7.807, "c": 8.085, "alpha": 62.57, "beta": 74.01, "gamma": 85.19}, "sites": [["Ho", "2i", 0.0671, 0.2506, 0.5205], ["Cu", "1a", 0, 0, 0], ["Te", "2i", 0.4918, 0.7267, 0.1547], ["S", "2i", 0.2562, 0.7471, 0.7497], ["O", "2i", 0.1451, 0.5846, 0.739], ["O", "2i", 0.1412, 0.7456, 0.9368], ["O", "2i", 0.1768, 0.9222, 0.592], ["O", "2i", 0.2516, 0.5587, 0.39], ["O", "2i", 0.2513, 0.9274, 0.1588], ["O", "2i", 0.2723, 0.1878, 0.7534], ["O", "2i", 0.4476, 0.2609, 0.2874]], "relaxed_in": "r²SCAN+U (U = 3 eV on Cu)", "starting_structure": "a measured one from the Crystallography Open Database"}, "ground_state": {"method": "r²SCAN+U", "program": "our DFT code", "energy_above_hull_meV_per_atom": 0, "magnetic_order_without_4f_moments": "antiferromagnetic"}, "notes_on_the_results": {"notes": ["In the calculated order, spins are opposed in all of the Cu–Cu pairs at 5.15 Å. The real crystal's pattern can be another.", "It isn't an altermagnet, since a translation takes one spin's atoms to the other's, which makes the two spins' bands the same at every k-point. None of the orders that were searched is one."]}}